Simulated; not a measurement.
{"formula": "PtCu2.25Fe0.75", "space_group": "Pm-3m", "property": "random alloy", "of": {"alloy": "Pt(Cu1-xFex)3", "x": 0.25}, "method": {"name": "r²SCAN on a special quasirandom cell of 64 atoms, at 0 K and without the entropy of mixing", "program": "The DFT code, and icet 4.0 for the arrangement", "known_error": "We have no test on such alloys, and in our tests on eight alloys of two metals, the mixing energy missed the measured or fitted one by 17 meV per atom on average, and by 48 in Cu–Au."}, "notes": ["Those differ slightly, which adds to the error of any difference between the runs, and can by itself fail a check.", "In our tests on metals, r²SCAN made strong magnets' moments 14% too large on average, and gave moments to many that have no magnetic order, which can also shift a mixing energy.", "Spin–orbit coupling is left out, though it is strong on Pt, and can change or remove the moments, and with them the order and any gap.", "The distances are means over each shared site's 12 nearest atoms.", "The formation energy is relative to fcc Pt, ferromagnetic bcc Fe and fcc Cu.", "Our list of phases has no other structure of this formula, so none was compared.", "r²SCAN puts the magnetic metals Cr, Fe and Co too low in energy beside many of their compounds, so one that has been made can seem unstable, most of all where that element is among its competing phases. In our tests, the formation energies of CoSb, Co₂P, Zr₂Co, HfCo₂, FeGe, FeSi and Cr₃Si lay about 0.1 to 0.2 eV per atom above measured ones, but those of Pt's alloys with Cr or Fe (CrPt₃, FePt, FePt₃ and Fe₃Pt) lay about as far below."], "structure": {"cell": {"a": 3.703}, "sites": [["Pt", "1a", 0, 0, 0], [{"Cu": 0.75, "Fe": 0.25}, "3c", 0, 0.5, 0.5]], "relaxed_in": "r²SCAN", "starting_structure": "one between the relaxed PtCu3 and Fe3Pt, both begun in the structure of PtCu3, which is a calculated one from the Materials Project"}, "values": {"mixing_energy_meV_per_atom": 7.5, "interaction_parameter_eV_per_shared_site": 0.053, "formation_energy_eV_per_atom": -0.15, "net_spin_moment_μB_per_atom": 0.67, "mean_sizes_of_spin_moments_in_atomic_spheres_μB": {"Pt": 0.2, "Fe": 3.23, "Cu": 0.05}, "density_g_per_cm3": 12.42, "volume_Å3_per_atom": 12.7, "volume_above_vegards_law_percent": 0.3, "mean_nearest_neighbour_distances_Å": {"Pt–Cu": 2.62, "Pt–Fe": 2.61, "Cu–Cu": 2.61, "Cu–Fe": 2.64, "Fe–Fe": 2.61}}, "ground_state": {"method": "r²SCAN", "program": "dft", "energy_above_hull_meV_per_atom": 24}, "notes_on_the_results": {"notes": ["By a learned potential, Fe3Pt would distort in this structure and gain 2 meV per atom. Its energy and volume leave that out, while the alloy's cell was free to distort, so the mixing energy may be too low, and the departure from Vegard's law may be the distortion's.", "Among measured and predicted phases the hull is of PtCu7 (Fm-3m), FePt2Cu (I4/mmm) and Fe3Pt (Pm-3n), and lies 17 meV per atom below the end members in this structure, from which the mixing energy is taken.", "The mixing energy takes the end members on the cell's own k-points, and would be 7.1 meV per atom with them on their usual meshes. In our tests on small cells of metals, the k-points left errors of up to 4 meV per atom in the mixing energy.", "The cell's spins were started in the ferromagnetic order that was found for Fe3Pt. No other start was tried, so a lower state may exist, and a real alloy's spins may be disordered. The mixing energy is taken from each end member's own lowest state, which for PtCu3 has no moments.", "The structure is the supercell's average, in PtCu3's symmetry, and the atoms lie up to 0.06 Å from its sites. A learned potential took the relaxation's first steps, and DFT finished it.", "The Fe₃Pt on the hull lies 52 meV per atom below a measured form, which is in space group Pm-3m (COD 1523353)."]}, "run_times": {"this_property": ["r²SCAN single point, 17 runs: from 3 s (4 atoms, 686 k-points, spin-polarised, light settings) to 41 s (8 atoms, 432 k-points, spin-polarised, light settings) on 4 vCPUs, summing to 3.6 min.", "r²SCAN single point (16 atoms, 256 k-points, spin-polarised, light settings): 10 s on 16 vCPUs (AMD EPYC).", "r²SCAN single point (64 atoms, 5×5×5 k-mesh, spin-polarised): 9.0 min on 32 vCPUs (AMD EPYC).", "r²SCAN relaxation, 3 runs (4 atoms): from 4 s (686 k-points, 4 steps) to 18 s (4,394 k-points, 2 steps) on 4 vCPUs, summing to 29 s.", "r²SCAN relaxation, 4 runs (spin-polarised): from 9 s (4 atoms, 4,000 k-points, 5 steps) to 9.8 min (64 atoms, 48 k-points, 6 steps) on 16 vCPUs (AMD EPYC), summing to 10 min.", "r²SCAN single point with band energies, 2 runs (4 atoms): 5 s (864 k-points, bands at 176 k-points) and 13 s (4,000 k-points, bands at 146 k-points, spin-polarised) on 4 vCPUs (Intel Xeon).", "r²SCAN single point with density of states (4 atoms, 2,916 k-points): 6 s on 4 vCPUs (Intel Xeon 6975P-C).", "r²SCAN+SOC single point with density of states (4 atoms, 2,916 k-points): 72 s on 4 vCPUs (AMD EPYC 7R43).", "The learned potential PET-OMat, first guess at the structure, which DFT may not use (4 atoms): 7 s on 4 vCPUs (AMD EPYC).", "r²SCAN single point (4 atoms, 686 k-points, spin-polarised, light settings): 8 s on 4 vCPUs (Intel Xeon).", "The learned potential PET-OMat, relaxations of the shaken end members, with the choice of their supercell (64 atoms): 25 s on 4 vCPUs (AMD EPYC).", "icet and the learned potential PET-OMat, search for a special quasirandom structure, and its relaxation to start DFT from (64 atoms): 16 s on 4 vCPUs (AMD EPYC).", "Together these used 8.1 vCPU-hours.", "Of these, the runs added for a random alloy's supercell (methods run: r²SCAN, a learned potential) used 8.0 vCPU-hours.", "A calculation may also rest on runs that weren't added for it.", "Its runs, timed or not, include those on its pure end members."]}}